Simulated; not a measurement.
{"formula": "Bi(N3)3", "space_group": "P-1", "property": "band gap under pressure", "method": {"name": "r²SCAN+rVV10, from cells of slightly less and more volume with the shape and atoms relaxed, at 0 K", "program": "dft", "known_error": "In our tests of r²SCAN on nine mostly stiff crystals without moments, the gap's dE/d ln V was on average 1.0 eV from the measured one and its dE/dP 7 meV per GPa, though a soft crystal's error per GPa can be many times that."}, "notes": ["Its molecules, chains or layers are only weakly bound to one another, so the modulus, and any slope per GPa, is rough.", "The slopes leave out spin–orbit coupling, which can change them.", "The remaining notes are on the crystal's structure and ground state.", "r²SCAN makes azides too stable beside N₂. So an azide can seem stable though the real one would release energy by giving off N₂.", "Without spin–orbit coupling, the gap in r²SCAN+rVV10 of a compound of Pb, Bi or Po can be far wider than the real one, as it is in PbTe and Bi₂Te₃.", "With spin–orbit coupling a gap in r²SCAN+rVV10 is usually too narrow, so it needn't be nearer the real one than the gap without."], "structure": {"cell": {"a": 6.397, "b": 6.746, "c": 6.794, "alpha": 79.99, "beta": 68.96, "gamma": 82.74}, "sites": [["Bi", "2i", 0.1884, 0.4156, 0.197], ["N", "2i", 0.1199, 0.6728, 0.4263], ["N", "2i", 0.1373, 0.3875, 0.8542], ["N", "2i", 0.192, 0.8359, 0.3539], ["N", "2i", 0.1857, 0.9131, 0.7898], ["N", "2i", 0.2655, 0.9895, 0.2849], ["N", "2i", 0.2759, 0.3389, 0.6922], ["N", "2i", 0.2883, 0.8006, 0.8706], ["N", "2i", 0.3942, 0.6772, 0.9571], ["N", "2i", 0.4006, 0.295, 0.535]], "relaxed_in": "r²SCAN+rVV10", "starting_structure": "a measured one from the Crystallography Open Database"}, "values": {"gap_slope_with_pressure_meV_per_GPa": -128, "gap_slope_with_log_volume_eV": 3.12, "least_direct_gap_slope_with_log_volume_eV": 2.73, "hydrostatic_bulk_modulus_GPa": 24.5}, "ground_state": {"method": "r²SCAN+rVV10", "program": "dft", "energy_above_hull_meV_per_atom": 567, "band_gap_eV": 2.45, "band_gap_with_spin_orbit_eV": 1.96, "magnetic_order": "none"}, "notes_on_the_results": {"notes": ["With 2% less and more volume (steps of 0.02 in ln V), and the shape and atoms relaxed, the pressure changes by +0.53 and −0.45 GPa, which is a bulk modulus of 24.5 GPa. Each 1% of volume changes a by 0.36%, b by 0.37% and c by 0.32%, and the angles too.", "The r²SCAN+rVV10 gap changes by −63 meV when squeezed and by +62 meV when stretched, so dE/d ln V is 3.12 eV and dE/dP is −127.5 meV per GPa.", "The least direct gap changes by −54 meV when squeezed and by +55 meV when stretched, so its dE/d ln V is 2.73 eV and its dE/dP is −111.3 meV per GPa.", "The remaining notes are on the crystal's structure and ground state.", "Its volume ends 5% smaller than in the measured structure from which it began. The calculation leaves out thermal and zero-point expansion."]}, "run_times": {"this_property": ["r²SCAN+rVV10 relaxation in a fixed cell, 11 runs (20 atoms, 150 k-points): from 13 s (1 step) to 47 s (8 steps) on 16 vCPUs (AMD EPYC), summing to 6.1 min.", "r²SCAN+rVV10 single point with band energies, 3 runs (20 atoms, 36 k-points, bands at 69 k-points): 9 to 10 s each on 16 vCPUs (AMD EPYC), summing to 28 s.", "Together these used 1.7 vCPU-hours."]}}